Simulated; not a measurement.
{"formula": "Rb2Co2PdS4", "space_group": "C2/m", "property": "altermagnetism and spin splitting", "method": {"name": "r²SCAN", "program": "dft", "known_error": "Its classing of a given order agreed with a second analysis for all 137 antiferromagnets in our tests, so it is as sure as the calculated order and structure."}, "notes": ["These values belong to the calculated collinear order, which may well not be the real one, and another order would have others.", "The remaining notes are on the crystal's structure and ground state.", "r²SCAN's large moments can open a gap in a chalcogenide or pnictide of Fe, Co or Ni that is really a metal, as FeSe is, though a real gap may also be over twice as wide.", "r²SCAN can choose the wrong magnetic order, or give one to a crystal that really has none."], "caution": "The crystal's structure or ground state is in some doubt; see the notes after the results.", "structure": {"cell": {"a": 6.11, "b": 13.912, "c": 5.702, "beta": 120.06}, "sites": [["Rb", "4g", 0, 0.3374, 0], ["Co", "2a", 0, 0, 0], ["Co", "2c", 0, 0, 0.5], ["Pd", "2d", 0, 0.5, 0.5], ["S", "8j", 0.153, 0.1067, 0.3313]], "relaxed_in": "r²SCAN", "starting_structure": "a calculated one from the Open Quantum Materials Database"}, "values": {"is_altermagnet": false, "largest_spin_moment_within_a_sphere_μB": 1.07}, "ground_state": {"method": "r²SCAN", "program": "dft", "energy_above_hull_meV_per_atom": 35, "magnetic_order": "antiferromagnetic", "kind_of_order_is_decided_in_this_method": false}, "notes_on_the_results": {"notes": ["In the calculated order, spins are parallel out to 2.85 Å, and opposed in all of the Co1–Co2 pairs at 5.29 Å and in none of the Co1–Co1 pairs at 5.70 Å. An element's sites are numbered as they come in the structure. The real crystal's pattern can be another.", "It isn't an altermagnet, since a translation takes one spin's atoms to the other's, which makes the two spins' bands the same at every k-point. None of the orders that were searched is one.", "The remaining notes are on the crystal's structure and ground state.", "The magnetic order is undecided, since the lowest states are too close to rank with confidence.", "The gap depends on the order: in r²SCAN and on the same k-points, another state, with a net moment of 2.0 μB per formula unit, has a gap that is 0.26 eV narrower."]}}